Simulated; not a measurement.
{"formula": "Cd3P2", "space_group": "P4_2/nmc", "property": "relaxed structure and ground state", "method": {"name": "PBEsol", "program": "VASP 6.6.1", "in_general": "The crystal is relaxed with density functional theory in VASP, a plane-wave PAW code, using PBEsol, a GGA functional, with spin. DFT starts from a learned potential's guess (PET-MAD or PET-OMat) where that lies near the starting structure, and from the starting structure too where the guess goes far. A few collinear magnetic orders are tried wherever a moment survives, and the relaxation keeps the starting symmetry unless such an order lowers it. All this is at 0 K, for perfectly ordered crystals, without zero-point energy, spin–orbit coupling, a Hubbard U or long-range dispersion forces. VASP gives the energies, forces and stresses, and our own optimiser moves the atoms and the cell, with the stress corrected for the finite cutoff.", "caveats": ["This is the tetragonal Cd₃P₂, of the Zn₃P₂ type. It has also been described as cubic."]}, "values": {"volume_Å3_per_atom": 23.11, "density_g_per_cm3": 5.74, "formation_energy_eV_per_atom": -0.038, "band_gap_eV": 0.0, "magnetic_order": "none"}, "structure": {"origin_choice": 2, "cell": {"a": 8.699, "c": 12.216}, "sites": [["Cd", "8g", 0.25, 0.0361, 0.1315], ["Cd", "8g", 0.25, 0.5063, 0.3979], ["Cd", "8g", 0.25, 0.5331, 0.8525], ["P", "4c", 0.75, 0.25, 0.0068], ["P", "4d", 0.25, 0.25, 0.4911], ["P", "8f", 0.0069, 0.9931, 0.25]], "relaxed_in": "PBEsol", "starting_structure": "a calculated one from the Materials Project", "before_relaxation": {"space_group": "P4_2/nmc", "origin_choice": 2, "cell": {"a": 8.803, "c": 12.35}, "sites": [["Cd", "8g", 0.25, 0.0389, 0.1323], ["Cd", "8g", 0.25, 0.5069, 0.4002], ["Cd", "8g", 0.25, 0.5353, 0.8505], ["P", "4c", 0.75, 0.25, 0.0078], ["P", "4d", 0.25, 0.25, 0.4909], ["P", "8f", 0.0075, 0.9925, 0.25]]}}, "notes_on_the_results": {"notes": ["Relaxed Cd₃P₂: space group P4_2/nmc, 40 atoms in the primitive cell, 23.11 Å³ per atom, 5.74 g/cm³", "Neighbours: Cd1 has 4 P (1 at 2.53, 2 at 2.59 and 1 at 3.01 Å) and 3 Cd (1 at 3.27 and 2 at 3.29 Å) [CdP₄ tetrahedron, uneven bonds, angles 101 to 119°]. Cd2 has 4 P (2 at 2.50 and 2 at 2.78 Å) and 5 Cd (1 at 3.27, 2 at 3.29 and 2 at 3.37 Å) [CdP₄ tetrahedron, uneven bonds, angles 99 to 121°]. Cd3 has 4 P (1 at 2.55, 2 at 2.59 and 1 at 2.99 Å) [CdP₄ tetrahedron, uneven bonds, angles 99 to 120°]. P1 has 6 Cd (2 at 2.50, 2 at 2.55 and 2 at 3.01 Å). P2 has 6 Cd (2 at 2.50, 2 at 2.53 and 2 at 2.99 Å). P3 has 6 Cd (4 at 2.59 and 2 at 2.78 Å).", "Formation energy: −0.038 eV per atom, from hcp Cd (space group P6_3/mmc) and black P (space group Cmce; measured enthalpies usually start from red P or else from white P, which lies higher).", "Magnetism: no moments. No lower state came from starting with parallel spins.", "Band gap (PBEsol): none, or under 0.05 eV, as the valence and conduction bands touch or nearly do. The density of states at the Fermi level, averaged over about 0.1 eV, is under 0.02 per eV per atom."]}, "run_times": {"this_calculation": ["The learned potential PET-MAD, first guess at the structure, which DFT may not use (40 atoms): 13 s on 4 vCPUs (AMD EPYC).", "VASP, PBEsol single point, 4 runs (40 atoms): from 2.1 min (36 k-points, light settings) to 5.5 min (36 k-points, spin-polarised, light settings) on 32 vCPUs, summing to 15 min.", "The learned potential PET-OMat, finite-difference Hessian to precondition DFT's relaxation (40 atoms): 10 s on 4 vCPUs (AMD EPYC).", "VASP, PBEsol relaxation (40 atoms, 36 k-points, 4 steps): 13 min on 32 vCPUs (Intel Xeon).", "VASP, PBEsol single point with band energies (40 atoms, 64 k-points, bands at 108 k-points): 24 min on 32 vCPUs (AMD EPYC).", "Together these used 28 vCPU-hours."]}}